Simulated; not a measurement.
{"formula": "BaTiO3", "space_group": "P4mm", "property": "point defect", "of": {"defect": "Cr on Ti's site"}, "method": {"name": "DD-RSH-CAM supercell at one k-point, with the atoms relaxed from where r²SCAN left them after a search in PBEsol, and corrected for its size", "program": "VASP 6.6.1, with our DFT code for the band gap and the permittivities, and pydefect 0.10.1 for the correction", "known_error": "Only four levels of V to Ni in semiconductors were checked, which were 0.5 eV from measured ones on average and up to 1.2; those tests had no relaxation in the hybrid. This method failed a later check on 3d metals on a host atom's site, though it would have passed without the cases in Ge. It missed 4 of 13 measured levels, and we allowed at most a fifth. With each missed one put at a band edge, it was off by 27% of the gap on average, and a guess of mid-gap by 28%. That leaves out 32 more, which it hadn't settled or hadn't been run for. Of the 8 in hosts other than Ge it missed 1, and was off by 19%, against that guess's 23%."}, "notes": ["Charges from +2 to −2 were calculated, in a supercell of 60 atoms whose images lie 9.8 Å apart. There, at one mean-value k-point, away from Γ, VASP relaxed 28 defect structures with PBEsol, and then, with r²SCAN, the best at each charge that the defect held. A relaxation stops, often at its first step in the second functional, once it is predicted to gain under 4 meV more in the first or 8 meV in the second, and that gain is counted. One that runs out of steps may have up to 50 meV left. The size correction (after Kumagai and Oba) uses a static permittivity taken as 21 to over 200 by axis. In our DFT code's perturbation theory with r²SCAN a polar vibration is imaginary, at 129i cm⁻¹, so the crystal has no static permittivity of its own, and that vibration is taken as real and very soft.", "VASP then relaxed the perfect cell and four of the defect's structures in DD-RSH-CAM, on the same lattice. The perfect cell's atoms moved by up to 0.03 Å, which gained 0.13 eV, and the defect's structures were given the same moves beforehand. The valence-band top is the perfect cell's highest level, moved by r²SCAN's step from its k-point to the true top. The gap of 4.34 eV is DD-RSH-CAM's by our DFT code on r²SCAN's structure, plus the 0.06 eV by which relaxing widened it at the cell's k-point. DD-RSH-CAM's share of exact exchange falls from 100% at short range to 18% at long range, which is the inverse of the crystal's electronic permittivity, and is half way between at 0.3 Å. Where a band edge is made of d levels whose shell isn't full, DD-RSH-CAM's gap can be far too wide: by 1 to 3 eV in the monoxides from MnO to NiO (Liu et al., 2020, J. Phys.: Condens. Matter 32, 015502). In our tests it is 0.7 eV too wide in TiO₂, whose shell is empty, and in LiCoO₂, whose cobalt has no moment, it is 6.5 eV where HSE06 gives 4.2.", "Only the nearest neighbours are listed, so longer bonds may be left out.", "The remaining notes are on the crystal's structure and ground state.", "The gap in r²SCAN is typically 20 to 30% too narrow, by our tests."], "caution": "Some of these results are doubtful; see the notes after them.", "values": {"stable_charges": null, "transition_levels": null}, "structure": {"cell": {"a": 3.972, "c": 4.113}, "sites": [["Ba", "1a", 0, 0, 0], ["Ti", "1b", 0.5, 0.5, 0.4819], ["O", "1b", 0.5, 0.5, 0.0391], ["O", "2c", 0.5, 0, 0.5222]], "relaxed_in": "r²SCAN", "starting_structure": "a measured one from the Crystallography Open Database"}, "ground_state": {"method": "r²SCAN", "program": "our DFT code", "energy_above_hull_meV_per_atom": 0, "magnetic_order": "none"}, "notes_on_the_results": {"notes": ["By its imaginary polar vibration the perfect crystal would distort at 0 K, and these numbers are for the undistorted form.", "The defect's levels aren't settled, since at a charge of −2 a run didn't finish or didn't settle. The study goes on without counting those runs of the defect, so none of the numbers below is settled. That leaves no calculated state at a charge of −2, though one there may be stable. It may lie far lower, so any formation energy below may be far too high, and any charge beyond those that were calculated is a guess.", "As the Fermi level rises through the gap, the defect's charge goes from +2 to +1, then 0, then −1. (+2/+1) lies 0.51 eV above the valence-band top and 3.83 eV below the conduction-band bottom. (+1/0) lies 0.73 eV above the valence-band top and 3.61 eV below the conduction-band bottom. (0/−1) lies 1.05 eV above the valence-band top and 3.29 eV below the conduction-band bottom.", "Counting from the valence-band top, the study from r²SCAN's energies, in HSE06's gap of 3.3 eV, has (+2/+1) at 1.38 eV; (+1/−1) at 1.48 eV. That puts (+2/+1) 1.93 eV and (+1/−1) 1.83 eV below HSE06's conduction-band bottom.", "At a charge of +2, it has 5 O at 1.63 to 1.78 Å, where Ti had 5 O at 1.78 to 2.00 Å. At a charge of +1, with one unpaired electron and 78% of the atoms' spin on one Cr, it has 4 O at 1.70 to 1.76 Å, where Ti had 5 O at 1.78 to 2.00 Å (of which 1 O is now 2.31 Å away). At a charge of 0, with two unpaired electrons and 95% of the atoms' spin on one Cr, it has 5 O at 1.79 to 2.10 Å, where Ti had 5 O at 1.78 to 2.00 Å. At a charge of −1, with three unpaired electrons and 98% of the atoms' spin on one Cr, it has 6 O at 1.98 to 2.19 Å, where Ti had 6 O at 1.78 to 2.33 Å.", "The defect's own relaxation in DD-RSH-CAM gained 0.15 eV at +2, 0.17 eV at +1, 0.12 eV at 0 and 0.04 eV at −1.", "At a charge of 0 the defect can capture an electron from the conduction-band bottom, which frees 3.29 eV. Its luminescence isn't settled, since its levels aren't, so these numbers are only for information. The atoms then move, by 2.1 amu^½ Å in mass-weighted distance, and give 1.56 eV to phonons, so the emission peaks at 1.74 eV. Of that relaxation, 0.46 eV is the correction for the cell's size, mostly for the ions' polarisation beyond it. The motion and its forces are only those within the cell. By the forces that set off that motion, the phonons' mean energy is 78 meV, and so the Huang–Rhys factor is 20. That makes the band 0.82 eV wide at half its height in the cold, and 0.86 eV at 300 K. The two states' parabolas cross 0.48 eV up, which is the classical barrier to capture without light. Any error in DD-RSH-CAM's gap passes into these energies.", "At a charge of 0 at least one starting structure didn't settle, or rearranged the whole cell, and is left out. Where Cr has a partly filled d or f shell, its levels are less sure, since its starting structures and spins come from semilocal functionals, and a hybrid too can misplace such a shell.", "Another form of this crystal is 2 meV per atom lower, so this one may be unstable to a distortion that this supercell can't hold.", "No functional gave this defect settled charges or levels, so there are none to compare."]}, "run_times": {"this_property": ["Our DFT code, r²SCAN DFPT permittivity and Born charges with their ground state (5 atoms, 250 k-points, further k-points of its own for the field's response): 17 s on 4 vCPUs (Intel Xeon).", "Our DFT code, RPA@r²SCAN dielectric matrix at one q-point with its ground state (5 atoms, 8 k-points, 582 empty bands, 150 eV screening cutoff): 5 s on 4 vCPUs (AMD EPYC).", "Our DFT code, DD-RSH-CAM single point (5 atoms, 128 k-points): 12 s on 16 vCPUs (AMD EPYC).", "Our DFT code, r²SCAN single point (5 atoms, 128 k-points): 5 s on 4 vCPUs (AMD EPYC).", "Our DFT code, HSE06 single point (5 atoms, 128 k-points): 11 s on 16 vCPUs (AMD EPYC).", "Our DFT code, r²SCAN single point with band energies (5 atoms, 250 k-points, bands at 4 k-points): 5 s on 4 vCPUs (AMD EPYC).", "Our DFT code, r²SCAN DFPT Γ-point phonons, permittivity and Born charges with their ground state (5 atoms, 250 k-points, further k-points of its own for the field's response): 31 s on 4 vCPUs (Intel Xeon).", "pydefect, finite-size charge corrections, 28 runs: 2 to 4 s each on 4 vCPUs, summing to 69 s.", "Its runs, timed or not, include those on the perfect crystal, and the semilocal search for the defect's structures."]}}